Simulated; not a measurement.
{"formula": "CoC10H10PO6N·H2O", "space_group": "P-1", "property": "a calculation that gave no result", "of": {"calculation": "an absorption spectrum", "settings": {"gap": "HSE06", "wavelength": 589, "thickness": 500}}, "method": {"name": "an absorption spectrum, for the crystal as relaxed in r²SCAN+rVV10", "program": "dft"}, "notes": ["The remaining notes are on the crystal's structure and ground state.", "Without a U, the gap in r²SCAN+rVV10 of a compound with moments on an open d shell can be several times too narrow.", "r²SCAN+rVV10 can choose the wrong magnetic order, or give one to a crystal that really has none."], "structure": {"cell": {"a": 5.292, "b": 5.584, "c": 20.341, "alpha": 95.33, "beta": 94.11, "gamma": 108.05}, "sites": [["N", "2i", 0.1992, 0.1366, 0.2996], ["H", "2i", 0.0687, 0.8631, 0.8106], ["H", "2i", 0.0881, 0.4604, 0.3142], ["H", "2i", 0.1282, 0.8105, 0.6578], ["H", "2i", 0.2177, 0.7855, 0.269], ["H", "2i", 0.1999, 0.6357, 0.9002], ["H", "2i", 0.2239, 0.098, 0.0162], ["H", "2i", 0.2789, 0.3334, 0.7869], ["H", "2i", 0.3796, 0.8374, 0.5676], ["H", "2i", 0.4255, 0.8849, 0.4319], ["H", "2i", 0.5027, 0.1141, 0.2433], ["H", "2i", 0.4081, 0.1085, 0.877], ["H", "2i", 0.4251, 0.6012, 0.7026], ["Co", "2i", 0.1308, 0.2007, 0.5633], ["C", "2i", -0.0017, 0.5711, 0.8752], ["C", "2i", 0.0761, 0.3021, 0.1745], ["C", "2i", 0.1137, 0.8874, 0.3004], ["C", "2i", 0.0809, 0.2953, 0.339], ["C", "2i", 0.1043, 0.7937, 0.0582], ["C", "2i", 0.1872, 0.646, 0.1073], ["C", "2i", 0.3347, 0.3877, 0.2071], ["C", "2i", 0.419, 0.2592, 0.2629], ["C", "2i", 0.4484, 0.7273, 0.1382], ["C", "2i", 0.5205, 0.6, 0.1878], ["P", "2i", 0.2481, 0.4025, 0.4236], ["O", "2i", 0.0702, 0.2261, 0.6681], ["O", "2i", 0.1266, 0.2691, 0.9689], ["O", "2i", 0.1476, 0.1701, 0.4615], ["O", "2i", 0.165, 0.6306, 0.4478], ["O", "2i", 0.2946, 0.9981, 0.0478], ["O", "2i", 0.4069, 1.0147, 0.584], ["O", "2i", 0.4519, 0.5305, 0.5808]], "relaxed_in": "r²SCAN+rVV10", "starting_structure": "a measured one from the Crystallography Open Database"}, "ground_state": {"method": "r²SCAN+rVV10", "program": "dft", "energy_above_hull_meV_per_atom": 170, "magnetic_order": "antiferromagnetic"}, "notes_on_the_results": {"notes": ["The electrons settled in another state when the spectrum was calculated."]}, "run_times": {"this_calculation": ["r²SCAN+rVV10 single point with independent-particle optics (128 atoms, 36 k-points, 18-point k-mesh for the optics, 550 bands, k·p interpolation between the k-points, spin-polarised): 6.8 min on 16 vCPUs (AMD EPYC).", "r²SCAN+rVV10 single point with independent-particle optics (128 atoms, 36 k-points, 1 k-point for the optics, 169 empty bands, spin-polarised): 8.5 min on 32 vCPUs (Intel Xeon).", "Together these used 6.4 vCPU-hours."]}}